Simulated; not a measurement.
{"formula": "LaScZnAl", "space_group": "F-43m", "property": "Bader charges", "method": {"name": "r²SCAN, with Bader's analysis of the density", "program": "our DFT code", "known_error": "In our tests on over 100 crystals, our DFT code's and VASP's mean charges of an element differed by 0.01 e in the median, and by about 0.3 e at most, in perchlorates, where our DFT code's match a calculation with all the electrons."}, "notes": ["A Bader charge is not an oxidation state: in a salt it's usually smaller, and in an alloy it also counts how the atoms share the space.", "Our own script averages the atoms' charges, and gives any maximum of the density on a bond between two like atoms of a non-metal or metalloid to those atoms.", "Electrons between the atoms, as in an electride, count as an atom's unless the density has a maximum there."], "structure": {"cell": {"a": 7.186}, "sites": [["La", "4a", 0, 0, 0], ["Sc", "4b", 0.5, 0.5, 0.5], ["Zn", "4c", 0.25, 0.25, 0.25], ["Al", "4d", 0.75, 0.75, 0.75]], "relaxed_in": "r²SCAN", "starting_structure": "a calculated one from the Alexandria database"}, "values": {"mean_charges_e": {"La": 1.04, "Sc": 1.38, "Zn": -0.99, "Al": -1.43}, "mean_basin_volumes_Å3": {"La": 23.9, "Sc": 14.1, "Zn": 24.7, "Al": 30.0}}, "ground_state": {"method": "r²SCAN", "program": "our DFT code", "energy_above_hull_meV_per_atom": 96, "magnetic_order": "none"}, "run_times": {"this_property": ["Our DFT code, r²SCAN single point with Bader charges (4 atoms, 13×13×13 k-mesh): 10 s on 4 vCPUs (AMD EPYC)."]}}